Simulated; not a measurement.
{"formula": "KNa2Hg4", "space_group": "I4/mmm", "property": "plasma frequency and Fermi velocity", "method": {"name": "r²SCAN", "program": "The DFT code and BoltzTraP2 26.3.1", "known_error": "In our tests on 28 metals, its plasma frequencies missed the measured ones by 13% in the median and were mostly too high, most of all in the magnets Fe and FeSn, at 1.7 and 2.6 times the measured."}, "notes": ["BoltzTraP2 interpolated the bands from 726 irreducible k-points. The sums over the Fermi surface are at 300 K, without spin–orbit coupling. The plasma frequency is Drude's, unscreened. All electrons are taken to have one mean free path λ, which isn't calculated. Correlations that make electrons heavier are left out."], "structure": {"cell": {"a": 7.9, "c": 6.276}, "sites": [["K", "2a", 0, 0, 0], ["Na", "4d", 0, 0.5, 0.25], ["Hg", "8h", 0.3099, 0.3099, 0]], "relaxed_in": "r²SCAN", "starting_structure": "a calculated one from the Alexandria database"}, "values": {"plasma_frequency_eV": 4.45, "rms_fermi_velocity_1e5_m_per_s": 7.61, "resistivity_times_mean_free_path_1e-16_ohm_m2": 20.1, "lowest_plasma_frequency_eV": 3.35, "highest_plasma_frequency_eV": 4.9, "resistivity_times_mean_free_path_along_best_axis_1e-16_ohm_m2": 17.0, "resistivity_times_mean_free_path_along_worst_axis_1e-16_ohm_m2": 31.6}, "ground_state": {"method": "r²SCAN", "program": "dft", "energy_above_hull_meV_per_atom": 0, "magnetic_order": "none"}, "notes_on_the_results": {"notes": ["The plasma frequency is 4.90 eV in the ab plane and 3.35 along c, with a root mean square of 4.45. On their own k-mesh, these sums have 0.37 states per eV and atom at the Fermi level.", "The resistivity times λ is 17.0 × 10⁻¹⁶ Ω m² in the ab plane and 31.6 along c, with a harmonic mean of 20.1."]}, "run_times": {"this_property": ["r²SCAN single point with band energies, 2 runs (7 atoms, 256 k-points): 19 s (bands at 46 k-points) and 26 s (bands at 126 k-points) on 4 vCPUs (Intel Xeon).", "r²SCAN single point with band energies, 5 runs (7 atoms, 256 k-points): from 13 s (bands at 726 k-points) to 18 s (bands at 265 k-points) on 16 vCPUs (Intel Xeon), summing to 78 s.", "BoltzTraP2, band interpolation and Boltzmann transport, 4 runs (7 atoms, 4 bands): from 6 s (126 irreducible k-points) to 9 s (46 irreducible k-points) on 4 vCPUs (AMD EPYC), summing to 28 s.", "Together these used 26 vCPU-minutes."]}}